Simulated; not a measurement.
{"formula": "Tl2InPaTe4", "space_group": "P2/m", "property": "Bader charges", "method": {"name": "r²SCAN+rVV10, with Bader's analysis of the density", "program": "our DFT code", "known_error": "In our tests on over 100 crystals, our DFT code's and VASP's mean charges of an element differed by 0.01 e in the median, and by about 0.3 e at most, in perchlorates, where our DFT code's match a calculation with all the electrons."}, "notes": ["Sites are numbered by element in the order of the structure's list, and are given only where an element's atoms differ by 0.05 e or more.", "A Bader charge is not an oxidation state: in a salt it's usually smaller, and in an alloy it also counts how the atoms share the space.", "Our own script averages the atoms' charges, and gives any maximum of the density on a bond between two like atoms of a non-metal or metalloid to those atoms.", "Electrons between the atoms, as in an electride, count as an atom's unless the density has a maximum there.", "The values leave out spin–orbit coupling.", "The remaining notes are on the crystal's structure and ground state.", "Few compounds of Pa have been made, so a missing competing phase is likelier than usual.", "A partly filled 5f shell has several states in r²SCAN, and a calculation can end in one that is up to 0.1 eV per atom above the lowest, with another gap and another ranking of the magnetic orders. In our tests, r²SCAN's volumes for metals with moments on uranium, plutonium or americium ran from 6% too small to 15% too large.", "The ground state's moments on protactinium are the spins alone, without the orbital moments that spin–orbit coupling brings. The real moments on protactinium, and their order, may be quite different, and in many such metals they vanish.", "DFT can miss strong correlation in the 5f bands of protactinium, so the real states at the Fermi level may be quite different.", "r²SCAN+rVV10 can give a metal moments that are too large, or that the real one lacks, and can choose the wrong order."], "caution": "The crystal's structure or ground state is in some doubt; see the notes after the results.", "values": {"mean_charges_e": {"Tl": 0.46, "In": 0.68, "Pa": 1.82, "Te": -0.86}, "charges_of_unlike_sites_e": {"Tl1": 0.5, "Tl2": 0.41, "Te1": -0.79, "Te2": -0.92}, "mean_basin_volumes_Å3": {"Tl": 32.1, "In": 23.8, "Pa": 23.5, "Te": 40.6}}, "structure": {"cell": {"a": 7.972, "b": 4.304, "c": 8.344, "beta": 106.86}, "sites": [["Tl", "1a", 0, 0, 0], ["Tl", "1e", 0.5, 0.5, 0], ["In", "1f", 0, 0.5, 0.5], ["Pa", "1g", 0.5, 0, 0.5], ["Te", "2m", 0.2474, 0, 0.7144], ["Te", "2n", 0.2675, 0.5, 0.2805]], "relaxed_in": "r²SCAN+rVV10", "starting_structure": "a calculated one from the Alexandria database"}, "ground_state": {"method": "r²SCAN+rVV10", "program": "our DFT code", "energy_above_hull_meV_per_atom": 49, "magnetic_order": "antiferromagnetic", "kind_of_order_is_decided_in_this_method": false}, "notes_on_the_results": {"notes": ["The remaining notes are on the crystal's structure and ground state.", "The magnetic order is undecided, since the lowest states are too close to rank with confidence."]}, "run_times": {"this_property": ["Our DFT code, r²SCAN+rVV10 single point with Bader charges (16 atoms, 168 k-points, spin-polarised): 3.1 min on 16 vCPUs (Intel Xeon)."]}}